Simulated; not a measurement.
{"subject": "4H-SiC with Pb on 2.78% of the Si sites (1.3×10²¹ cm⁻³)", "series": ["Dopants on 2.78% of the Si sites of 4H-SiC (1.3×10²¹ cm⁻³)", "Pb on Si in 4H-SiC"], "host": {"name": "4H-SiC", "space_group": "P6_3mc", "conventional_vectors_ang": {"a": [1.539, -2.665, 0.0], "b": [-3.078, 0.0, 0.0], "c": [0.0, 0.0, -10.077]}, "about": "Its lattice was relaxed beforehand in our DFT code, with r²SCAN.", "conduction_edge_at": "M", "valence_edge_at": "Γ"}, "cell": {"about": "One neutral dopant in a periodic cell with the undoped lattice, so the dopants form an ordered array, all of them substitutional, with no pairs, clusters or compensating defects. It doesn't show whether so much can be dissolved, or how much of it would be active in a real sample. In particular, one neutral dopant can't form a negative DX centre by taking another's electron.", "formula": "Si35C36Pb", "nearest_dopants_apart_ang": 9.2, "vectors_ang": [[9.233, 0.0, 0.0], [-4.617, 7.996, 0.0], [0.0, 0.0, 10.077]]}, "structure": {"method": "r²SCAN in VASP 6.6.1 (our patched build), on a k-mesh of 3×3×3, through Γ, with our own optimiser. PBEsol first relaxed 12 starts with no symmetry in a cell of 72 atoms: the dopant on each of the 2 distinct sites, and on the best one or two, with its neighbours moved out or in, with a bond broken in either of two ways, and shaken. r²SCAN then relaxed the lowest few there, each with the symmetry that it nearly had, and the best once more with no symmetry and a bond stretched. A form with less symmetry is taken only if it's lower by about 0.03 eV. In r²SCAN, a dopant whose valence differs from the replaced atom's began with a moment, and unless one is given lost it, or was lower without it. A hybrid's own relaxation, which wasn't run, might trap a carrier that this leaves free.", "site": "Si 2b, beside 4 C (hexagonal)", "point_group": "3m", "keeps_the_site's_symmetry": true, "dopant's_move_ang": 0.02, "bonds_ang": ["C 2.135", "C 2.135", "C 2.135", "C 2.150"], "the_replaced_atom's_bonds_ang": ["C 1.886", "C 1.886", "C 1.886", "C 1.895"], "atoms_near_the_dopant_ang": ["Pb 0.000 0.000 0.000", "C 1.735 1.002 -0.736", "C -1.735 1.002 -0.736", "C 0.000 -2.004 -0.736", "C 0.000 0.000 2.150", "Si -1.568 2.690 -0.024", "Si 1.546 -2.703 -0.024", "Si 3.114 0.012 -0.024", "Si 1.568 2.690 -0.024", "Si -3.114 0.012 -0.024", "Si -1.546 -2.703 -0.024", "Si 1.560 0.901 2.566", "Si -1.560 0.901 2.566", "Si 0.000 -1.801 2.566", "Si 1.573 0.908 -2.575", "Si -1.573 0.908 -2.575", "Si 0.000 -1.816 -2.575", "C -1.539 2.659 1.877", "C 1.533 -2.662 1.877", "C 3.072 0.003 1.877", "C 1.539 2.659 1.877", "C -3.072 0.003 1.877", "C -1.533 -2.662 1.877", "C 0.000 3.550 -0.643", "C 3.075 -1.775 -0.643", "C -3.075 -1.775 -0.643", "C 1.540 -0.889 -3.150", "C 0.000 1.778 -3.150", "C -1.540 -0.889 -3.150"], "other_forms": [{"energy_over_it_eV": 0.09, "site": "Si 2a, beside 4 C (quasi-cubic)", "point_group": "3m", "keeps_the_site's_symmetry": true, "dopant's_move_ang": 0.03, "bonds_ang": ["C 2.136", "C 2.136", "C 2.136", "C 2.142"]}], "notes": ["Another site or form lies close, and the other methods might prefer it."]}, "lattice_strain": {"method": "r²SCAN in VASP 6.6.1 (our patched build): the doped cell's stress, less the undoped cell's and corrected for the plane waves' cutoff and the forces left on its atoms, over the host's stiffness. This is the strain that would free the cell, to first order, averaged over the dopant's orientations. It includes the free carriers' own effect. The bands below are at the undoped lattice, and the gap's further change is the undoped host's under this strain, in r²SCAN.", "known_error": "Against measured lattices, for 17 dopants in Si, Ge, diamond, GaAs, GaSb and two oxides, the median error in the strain over the dopants' density was 0.25 Å³, or 9%, with every sign right, which passed our check. In those oxides, Nb's in SrTiO₃ was 1% too large, and Sn's in In₂O₃ 37% too small. It has no layered host.", "mean_linear_strain_percent": 0.572, "by_axis_percent": {"across c": 0.572, "along c": 0.573}, "linear_strain_over_the_dopants'_density_ang3": 4.26, "gap's_further_change_eV": -0.008}, "bands": {"method": "Each method is a self-consistent run in VASP 6.6.1 (our patched build) on the structure above, with a Gaussian smearing of 0.08 eV and no spin–orbit coupling. Our own script unfolds its orbitals by projecting them on the host's Bloch states. A doped cell's band edge is where most of the weight of the host's edge state has gone, so the dopant's own states may lie in the gap beyond it. Where the dopant splits degenerate states, an edge or valley is the mean of those that fold onto one k-point of the cell. Changes are from the same cell with no dopant, and an edge's own shift is against the mean potential at the cores of the host's atoms beyond the dopant's neighbours. A share on an atom is that of the weight within all the atoms' spheres. Carriers count as free where over half of their orbital (or 35%, if that gives a whole number of them) lies on the host's few states nearest the edge, or nearly all on its nearest dozen, and the edge itself holds some. Two filled orbitals that share one such state evenly count as one. The plane waves reach 430 eV, with the PAW files C_GW, Pb_d_GW and Si_GW. HSE06 takes Pb_d for the dopant. The array folds host states near the conduction edge onto each other, and the dopant's self-consistent potential mixes them. The scattering potential is the root-mean-square matrix element between those that first become nearly level, about 0.40 eV from the edge and 0.79 Å⁻¹ apart, times the cell's volume. Where a second band is nearly level at the same wavevector, the mean includes the element with it too, which may be zero by symmetry. In the Born approximation the rate of scattering between them goes as its square. It isn't a mobility, and says nothing of scattering between other states. It's left out where the dopant mixes them strongly with further levels.", "known_error": "For 11 isovalent dopants in tetrahedral hosts and In₂O₃, HSE06's change of gap, with the lattice free, always had the measured sign, and a median error of 0.02 eV, or 18% (15 to 34% in the meta-GGAs). It missed our check on the differences between one host's dopants. In our tests on F in ZnO and Al in Si, a cutoff of 620 eV with finer grids moved the meta-GGAs' change of gap, Fermi level and mass by at most 1%. For Al in 54 atoms of Si, a finer k-mesh moved HSE06's by 3%, 1% and under 1%. The array's shape matters. For 147 dopants in two shapes of cell, scaled to one concentration, r²SCAN's change of gap differed by a median of 0.012 eV (28% of it), and for one in ten by over 0.04 eV, or more than its own size.", "HSE06, a screened hybrid": {"k_mesh": "2×2×2, shifted off Γ", "spin": "It was run without spin.", "outcome": "It gives no free carriers.", "undoped_gap_eV": 3.137, "gap_change_eV": -0.047, "conduction_edge": {"shift_eV": 0.042, "weight_kept_percent": 97, "on_the_dopant_percent": 1.4, "split_between": [{"shift_eV": 0.007, "weight_percent": 80}, {"shift_eV": 0.209, "weight_percent": 17}]}, "valence_edge": {"shift_eV": 0.089, "weight_kept_percent": 77, "on_the_dopant_percent": 6.2, "split_between": [{"shift_eV": -0.396, "weight_percent": 19}, {"shift_eV": 0.089, "weight_percent": 77}]}, "gap_between_the_cell's_filled_and_empty_bands_at_the_k_points_run_eV": 3.055, "conduction_band_at_the_level_that_one_electron_for_each_dopant_would_reach": {"slope_over_the_undoped_band's": 0.99, "at_each_pair_of_k_points": [0.98, 0.98, 1.0, 1.0], "with_only_the_seven_nearest_put_down_to_the_array": 0.99, "with_the_array's_own_slowing": 0.98, "weight_kept_percent": 91, "on_the_dopant_percent": 1.6, "mostly_in_its_shell": "d", "on_the_replaced_atom_when_undoped_percent": 1.9}, "scattering_potential_for_electrons_eV_ang3": 17.0}, "r²SCAN, a meta-GGA": {"k_mesh": "6×6×6, shifted off Γ", "spin": "It was run without spin.", "outcome": "It gives no free carriers.", "undoped_gap_eV": 2.605, "gap_change_eV": -0.041, "conduction_edge": {"shift_eV": 0.046, "weight_kept_percent": 97, "on_the_dopant_percent": 1.7, "split_between": [{"shift_eV": 0.012, "weight_percent": 81}, {"shift_eV": 0.223, "weight_percent": 16}]}, "valence_edge": {"shift_eV": 0.086, "weight_kept_percent": 78, "on_the_dopant_percent": 6.2, "split_between": [{"shift_eV": -0.381, "weight_percent": 19}, {"shift_eV": 0.086, "weight_percent": 78}]}, "gap_between_the_cell's_filled_and_empty_bands_at_the_k_points_run_eV": 2.53, "conduction_band_at_the_level_that_one_electron_for_each_dopant_would_reach": {"slope_over_the_undoped_band's": 0.99, "at_each_pair_of_k_points": [0.97, 0.98, 1.0, 1.0], "with_only_the_seven_nearest_put_down_to_the_array": 0.99, "with_the_array's_own_slowing": 0.98, "weight_kept_percent": 91, "on_the_dopant_percent": 1.9, "mostly_in_its_shell": "d", "on_the_replaced_atom_when_undoped_percent": 1.9}, "scattering_potential_for_electrons_eV_ang3": 18.0}, "TASK, a meta-GGA made for band gaps": {"k_mesh": "6×6×6, shifted off Γ", "spin": "It was run without spin.", "outcome": "It gives no free carriers.", "undoped_gap_eV": 2.955, "gap_change_eV": -0.042, "conduction_edge": {"shift_eV": 0.049, "weight_kept_percent": 96, "on_the_dopant_percent": 1.8, "split_between": [{"shift_eV": 0.022, "weight_percent": 87}, {"shift_eV": 0.298, "weight_percent": 10}]}, "valence_edge": {"shift_eV": 0.092, "weight_kept_percent": 78, "on_the_dopant_percent": 6.1, "split_between": [{"shift_eV": -0.403, "weight_percent": 18}, {"shift_eV": 0.092, "weight_percent": 78}]}, "gap_between_the_cell's_filled_and_empty_bands_at_the_k_points_run_eV": 2.885, "conduction_band_at_the_level_that_one_electron_for_each_dopant_would_reach": {"slope_over_the_undoped_band's": 0.98, "at_each_pair_of_k_points": [0.91, 1.01, 0.99, 1.0], "with_only_the_seven_nearest_put_down_to_the_array": 0.98, "with_the_array's_own_slowing": 0.97, "weight_kept_percent": 92, "on_the_dopant_percent": 2.1, "mostly_in_its_shell": "d", "on_the_replaced_atom_when_undoped_percent": 1.9}, "scattering_potential_for_electrons_eV_ang3": 16.0}, "LAK, a meta-GGA made for gaps and bonding": {"k_mesh": "6×6×6, shifted off Γ", "spin": "It was run without spin.", "outcome": "It gives no free carriers.", "undoped_gap_eV": 3.008, "gap_change_eV": -0.073, "conduction_edge": {"shift_eV": 0.04, "weight_kept_percent": 97, "on_the_dopant_percent": 1.7, "split_between": [{"shift_eV": 0.008, "weight_percent": 82}, {"shift_eV": 0.217, "weight_percent": 15}]}, "valence_edge": {"shift_eV": 0.114, "weight_kept_percent": 74, "on_the_dopant_percent": 7.3, "split_between": [{"shift_eV": -0.365, "weight_percent": 23}, {"shift_eV": 0.114, "weight_percent": 74}]}, "gap_between_the_cell's_filled_and_empty_bands_at_the_k_points_run_eV": 2.904, "conduction_band_at_the_level_that_one_electron_for_each_dopant_would_reach": {"slope_over_the_undoped_band's": 0.99, "at_each_pair_of_k_points": [0.97, 0.99, 1.0, 1.0], "with_only_the_seven_nearest_put_down_to_the_array": 0.99, "with_the_array's_own_slowing": 0.98, "weight_kept_percent": 92, "on_the_dopant_percent": 1.9, "mostly_in_its_shell": "d", "on_the_replaced_atom_when_undoped_percent": 1.9}, "scattering_potential_for_electrons_eV_ang3": 17.0}, "agreement": "The methods agree on the number of free carriers. At the undoped lattice the gap narrows in HSE06, r²SCAN, TASK and LAK."}, "run_times": ["PBEsol relaxation of a doped cell in VASP, 12 runs (72 atoms): 184 to 326 s each on 8 vCPUs (AMD EPYC, Intel Xeon).", "r²SCAN relaxation of a doped cell in VASP, 2 runs (72 atoms): 594 to 817 s each on 16 vCPUs (AMD EPYC).", "r²SCAN relaxation of a doped cell in VASP (72 atoms): 826 s on 32 vCPUs (AMD EPYC).", "r²SCAN stress of the doped cell in VASP (72 atoms): 1,212 s on 32 vCPUs (Intel Xeon).", "r²SCAN stress of the undoped cell in VASP (72 atoms): 927 s on 32 vCPUs (AMD EPYC).", "r²SCAN bands of the doped cell in VASP (72 atoms): 751 s on 32 vCPUs (AMD EPYC).", "r²SCAN bands of the undoped cell in VASP (72 atoms): 363 s on 32 vCPUs (AMD EPYC).", "TASK bands of the doped cell in VASP (72 atoms): 784 s on 32 vCPUs (AMD EPYC).", "TASK bands of the undoped cell in VASP (72 atoms): 345 s on 32 vCPUs (Intel Xeon).", "LAK bands of the doped cell in VASP (72 atoms): 724 s on 32 vCPUs (AMD EPYC).", "LAK bands of the undoped cell in VASP (72 atoms): 442 s on 32 vCPUs (AMD EPYC).", "HSE06 bands of the doped cell in VASP (72 atoms): 1,871 s on 32 vCPUs (AMD EPYC).", "HSE06 bands of the undoped cell in VASP (72 atoms): 2,150 s on 32 vCPUs (AMD EPYC)."]}